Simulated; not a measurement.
{"formula": "NaLi2Nb3N6", "space_group": "C2/m", "property": "refractive index and optical absorption", "method": {"name": "r²SCAN by independent particles, moved to HSE06's gap, without excitons, local fields, phonons or spin–orbit coupling", "program": "dft", "known_error": "In our tests on 54 crystals with direct gaps over 1.2 eV, it missed the refractive index measured below the gap by 3% on average, while Abbe numbers were about a quarter too high, and absorption near the edge was often only half the measured."}, "notes": ["The onsets share the error of HSE06's gap. In our tests on 150 semiconductors to which it gave 1 to 4 eV, HSE06 missed the measured gap by 0.3 eV on average, and was up to about 1 eV too narrow in ionic ones.", "The remaining notes are on the crystal's structure and ground state.", "The gap in r²SCAN is typically 20 to 30% too narrow, by our tests."], "caution": "Some of these results are doubtful; see the notes after them.", "structure": {"cell": {"a": 13.842, "b": 3.103, "c": 6.38, "beta": 105.41}, "sites": [["Na", "2a", 0, 0, 0], ["Li", "4i", 0.3319, 0, 0.6624], ["Nb", "2c", 0, 0, 0.5], ["Nb", "4i", 0.3291, 0, 0.1734], ["N", "4i", 0.1601, 0, 0.6026], ["N", "4i", 0.1772, 0, 0.0607], ["N", "4i", 0.4894, 0, 0.2777]], "relaxed_in": "r²SCAN", "starting_structure": "a calculated one from the Alexandria database"}, "values": {"refractive_index_at_long_wavelengths": 3.02, "electronic_permittivity": 9.1, "refractive_index_at_589_nm": 3.65, "refractive_index_at_589_nm_by_polarisation": {"at 34° from c": 2.72, "along b": 4.02, "at 50° from a": 4.04}, "birefringence_at_long_wavelengths": 0.759, "birefringence_at_589_nm": 1.321, "abbe_number": null, "onset_of_direct_absorption_at_1_per_μm_eV": 2.18, "onset_above_band_gap_eV": 0.3, "onset_of_direct_absorption_at_10_per_μm_eV": 2.29, "direct_absorption_at_589_nm_per_μm": 0.097, "efficiency_of_an_ideal_solar_cell_0.5_μm_thick_by_direct_absorption_percent": 16.3}, "ground_state": {"method": "r²SCAN", "program": "dft", "energy_above_hull_meV_per_atom": 50, "magnetic_order": "none"}, "notes_on_the_results": {"notes": ["Every transition is moved up by 0.59 eV, which makes the least direct gap 2.09 eV, as in HSE06. The band gap in HSE06 is 1.87 eV, and without phonons nothing is absorbed between the two.", "The transition across r²SCAN's least direct gap, at Γ, is forbidden or nearly so: its Kane energy 2|p|²/m is under 0.01 eV. The first transition at that point whose mean Kane energy is 1 eV or more lies 0.11 eV higher.", "Some polarisation reaches 1 per μm at 2.16 eV, and at 2.72 eV all of them do, a spread of 0.55 eV. The first polarisation lies at 50° from a and the last at 35° from c, 90° apart.", "Up to 9 eV, the mean ε₂, smoothed by 0.1 eV, has peaks of 13 at 3.5 eV and 8.0 at 5.4 eV.", "Light of 589 nm lies above the direct gap, so the index there is the real part of a complex one, which we haven't tested and which can change fast with the wavelength. The mean index rises by 0.2376 from 656 to 486 nm, for an Abbe number of 11.2, which doesn't count, since the crystal absorbs at or near those wavelengths.", "Sunlight (AM1.5G) offers 17.7 mA/cm² above the band gap of 1.87 eV, of which a film 500 nm thick on a mirror, with no reflection at its front, absorbs 11.3 by direct transitions. With only the radiative loss of a perfect absorber with that gap, a film's efficiency would be 16.3%."]}, "run_times": {"this_property": ["HSE06 single point with band energies (12 atoms, 135 k-points, bands at 6 k-points): 54 s on 16 vCPUs (Intel Xeon).", "r²SCAN single point with independent-particle optics (12 atoms, 135 k-points, 89 bands, k·p interpolation between the k-points): 47 s on 4 vCPUs (Intel Xeon).", "r²SCAN single point with independent-particle optics (12 atoms, 135 k-points, 1 k-point for the optics, 31 empty bands): 19 s on 4 vCPUs (Intel Xeon).", "Together these used 19 vCPU-minutes."]}}